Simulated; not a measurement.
{"formula": "BaNiSi2", "space_group": "R-3m", "property": "optical response and colour of a metal", "method": {"name": "r²SCAN", "program": "dft", "known_error": "In our tests on 21 metals, its reflectance near 633 nm missed the measured one by 4 percentage points in the median, but by 19 to 28 in copper, TiN and AuAl₂, and in an earlier test by 38 in VN."}, "notes": ["The spectrum is that of independent particles, without local fields or spin–orbit coupling. The free electrons' damping isn't calculated, but taken as 0.1 eV. The transitions between bands are smeared by 0.1 eV, and their lifetimes, which would smooth peaks and dips, are left out.", "A reflectance is a flat surface's at normal incidence, and the colour is that of its mirror reflection in daylight. They and ε are means over polarisations. The film is free-standing and has that mean ε, and the sunlight is AM1.5G. The sphere is far smaller than the wavelength, and a value for a range is a mean over photon energy. The dip is the lowest clear local minimum from 390 to 750 nm, and its place is only rough.", "The lowest plasmon is taken as the first energy at which ε₁ rises through zero with an ε₂ under 2, or under 5 if that zero is sharp. The strongest peak of energy loss can lie far higher. Over 8 eV ε₁ often grazes zero, so the plasmon can be many eV wide, and another zero could have counted. Its energy hasn't been tested against measurement."], "values": {"unscreened_plasma_energy_of_free_electrons_eV": 4.12, "least_unscreened_plasma_energy_over_polarisations_eV": 2.87, "polarisation_of_plasmon_and_onset": "across c", "lowest_plasmon_eV": 12.24, "interband_onset_eV": null, "reflectance_percent": {"450 nm": 38, "550 nm": 34, "633 nm": 35, "650 nm": 35}, "permittivity_at_633_nm": {"ε1": 3.5, "ε2": 8.5}, "dip_in_reflectance": {"wavelength_nm": 530, "reflectance_percent": 34}, "interband_ε2": {"0.5 eV": 29, "0.75 eV": 19, "1 eV": 13, "1.25 eV": 10, "1.5 eV": 8.7, "2 eV": 8.3, "3 eV": 9.6, "5 eV": 9.1}, "colour_CIELAB": {"L*": 66, "a*": 1, "b*": -3, "C*": 3}, "sunlight_absorbed_by_an_opaque_piece_percent": 55, "daylight_through_a_10_nm_film_percent": 44, "width_of_hyperbolic_range_eV": 0.0, "absorption_of_a_small_sphere_in_water_um2_per_um3": {"400 to 700 nm": 15, "700 to 1350 nm": 11}, "mean_interband_ε2_from_800_to_2500_nm": 15}, "structure": {"cell": {"a": 3.947, "c": 18.292}, "sites": [["Ba", "3a", 0, 0, 0], ["Ni", "3b", 0, 0, 0.5], ["Si", "6c", 0, 0, 0.2008]], "relaxed_in": "r²SCAN", "starting_structure": "a calculated one from the Alexandria database"}, "ground_state": {"method": "r²SCAN", "program": "dft", "energy_above_hull_meV_per_atom": 41, "magnetic_order": "none"}, "notes_on_the_results": {"notes": ["The free electrons' plasma energy is 4.12 eV (4.6 across c and 2.9 along c). The plasmon is given for light polarised across c, where the crystal conducts best. That polarisation's ε₁ first rises through zero at 1.57 eV, but with an ε₂ of 12 that is too damped to count as a plasmon. The lowest zero that is sharp, or has little loss, is the plasmon at 12.24 eV.", "Up to 8 eV, the mean ε₂ of the transitions between bands has a local peak of 11 at 3.9 eV. For light polarised across c, the ε₂ of the transitions between bands is already over 1 at 0.3 eV, the lowest energy that is looked at, so no onset is given. A clear window, in which it stays under 1 just above the plasmon, is looked for only where the plasmon lies under 5 eV.", "At 633 nm, by axis, ε is 1.8 + 11i across c and 7.0 + 3.8i along c. Depending on the polarisation, it reflects 41% across c and 24% along c, a contrast of 17 points.", "Between 0.5 and 5 eV, a small sphere of it in water absorbs with its most prominent peak at 1.40 eV, where its cross-section for each volume is 15 μm² per μm³ and ε is 0.31 + 5.1i for the polarisation that absorbs most. By 5 eV that cross-section has risen further, to 51. The sphere's plasmon needs ε₁ near −3.5 and a small ε₂.", "From 4.56 eV to 5.49 eV, ε₁ is negative for one polarisation and positive for another, and that is the widest of several such stretches. But to count as hyperbolic it has to be larger in size than ε₂ in both, and no such range is 0.05 eV wide. Within that stretch it comes nearest at 5.37 eV, where ε is −1.2 + 8.8i across c and 1.2 + 9.2i along c.", "The remaining notes are on the crystal's structure and ground state.", "The crystal lies 41 meV per atom above another structure of this formula, one from Alexandria in space group Pmmn."]}, "run_times": {"this_property": ["r²SCAN single point with independent-particle optics (4 atoms, 864 k-points, 54 bands, k·p interpolation between the k-points): 32 s on 4 vCPUs (AMD EPYC)."]}}